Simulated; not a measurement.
{"material": "amorphous La₀.₉Ti₀.₁O₁.₅₅ on monolayer WSe₂", "family": "amorphous insulators on monolayer channels", "design": {"channel": "WSe2", "host": "La", "guest": "Ti", "share": 0.1, "nitrogen": 0}, "what": "one periodic stack of amorphous La₀.₉Ti₀.₁O₁.₅₅ and monolayer WSe₂, with two interfaces", "formula": "La38Ti4W12H8O69Se24", "method": "A stack is periodic, with one perfect trigonal prismatic sheet of 12 formula units between the two faces of a film of the insulator. The film was melted and quenched alone by the learned potential PET-MAD, with every mass set to 25 u, and four hydrogens on each face, which extra anions balance (two H₂O in an oxide). Restraints kept it within 21 Å, the anions apart, and each hydrogen on an anion near its face. That potential, with D3's dispersion, laid the sheet on the film and set the stack's height. Then r²SCAN+rVV10 relaxed its atoms for up to about eight steps at Γ, and r²SCAN at one other k-point lined up the sheet and the film's middle by the potentials at their atoms. The insulator's edges are medians over 6 cells of the glass alone, which PET-MAD quenched and r²SCAN relaxed. They are from PBE0 with 1/ε∞ of exact exchange, in one snapshot of PET-MAD's zero-point and 300 K vibrations. The sheet is cut from the 2H crystal, as r²SCAN+rVV10 relaxes that. Its edges are the free sheet's in HSE06, each moved as spin–orbit coupling moves r²SCAN's. The code is our DFT code, but for the crystal, the spin–orbit shifts and the glass's ε∞, which are VASP's.", "check_against_measurements": {"summary": "This method failed its check, against 20 barriers for holes by photoemission on MoS₂ and WS₂ of one or more layers. A change of insulator was 1.31 eV off (root mean square), where 0.5 was allowed and predicting no change gives 1.28. The values were 1.0 eV off, and the worst, one each of TiO₂ and ZnO, 2.5 eV. Three changes of channel on silica were 0.95 eV off, against 0.57. Six conduction edges by internal photoemission were from 0.4 eV too low to 1.4 eV too high. These figures are from before hydrogen was tethered to the anions in the melt. The channel's gap, which the barrier for electrons subtracts, is unchecked, as are the density, the permittivity and the bonds.", "properties": {}}, "caveats": ["The barriers rest on the dipoles of the film's faces, which the potential and the assumed amount of hydrogen set, and the standard errors leave that out. The potential feels no long-range field, and nothing keeps a film unpolarised. So a stack's barriers are for the film's middle, between faces whose own can differ by 2 eV. An insulator that is grown on a sheet may meet it quite differently, and its screening of the sheet's gap isn't included.", "A stack has a gap if r²SCAN gives it over 0.3 eV at its one k-point. The others are averaged in, and the mean is unsound if they are the majority.", "By our own rule, a cell is partly crystallised if its cations' strongest Bragg peak is over half a perfect crystal's. Glassy ones have 0.15 to 0.4 of it, and some lie between.", "The hybrid's gaps of these glasses can miss those of real films by about 2 eV either way. Silica's is 9.9 eV against a measured 8.9 (Afanas'ev and Stesmans, 2000).", "The quick quench leaves defects in some films, such as molecules of water, or silicon with under four anions."], "this_stack": {"electron_barrier_ev": 2.691, "hole_barrier_ev": 0.661, "r2scan_gap_at_one_k_point_ev": 1.605}, "mean_of_all_stacks": {"electron_barrier_ev": 3.051, "hole_barrier_ev": 0.302, "percent_with_a_gap": 100.0}, "partly_crystallised": false, "strongest_bragg_peak_of_the_cations": 0.476, "closest_pair_across_without_hydrogen": {"atoms": "Se–O", "angstrom": 2.88}, "hydrogens_on_no_anion": 0, "oxygens_with_two_or_more_hydrogens": 0, "quench_ps": 15.9, "structure_from_learned_potential": {"lattice_angstrom": [[11.424, 0.0, 0.0], [-5.712, 9.894, 0.0], [0.0, 0.0, 25.122]], "sites_fractional": [["W", 0.1803, 0.6823, 0.0823], ["Se", 0.8456, 0.3471, 0.0152], ["Se", 0.8479, 0.3498, 0.1488], ["W", 0.3474, 0.0161, 0.0822], ["Se", 0.0142, 0.6821, 0.016], ["Se", 0.0124, 0.6819, 0.148], ["W", 0.1772, 0.18, 0.081], ["Se", 0.8486, 0.8498, 0.0156], ["Se", 0.8477, 0.8497, 0.1477], ["W", 0.3449, 0.5165, 0.0818], ["Se", 0.0119, 0.1815, 0.0147], ["Se", 0.013, 0.1828, 0.1475], ["W", 0.5132, 0.8518, 0.0826], ["Se", 0.1791, 0.5158, 0.0154], ["Se", 0.1792, 0.5148, 0.1485], ["W", 0.5153, 0.3486, 0.0817], ["Se", 0.1804, 0.0143, 0.0155], ["Se", 0.1795, 0.0158, 0.1479], ["W", 0.6827, 0.6838, 0.0816], ["Se", 0.3464, 0.3488, 0.0165], ["Se", 0.3445, 0.3473, 0.1458], ["W", 0.8468, 0.0159, 0.0817], ["Se", 0.5141, 0.6843, 0.0175], ["Se", 0.5142, 0.6839, 0.1474], ["W", 0.6808, 0.1833, 0.083], ["Se", 0.3464, 0.8493, 0.0158], ["Se", 0.3459, 0.8496, 0.1487], ["W", 0.8479, 0.5145, 0.0813], ["Se", 0.5152, 0.1822, 0.0165], ["Se", 0.5132, 0.1828, 0.1489], ["W", 0.0137, 0.849, 0.0818], ["Se", 0.6808, 0.5159, 0.0153], ["Se", 0.6834, 0.5164, 0.1466], ["W", 0.0126, 0.3491, 0.0816], ["Se", 0.68, 0.0173, 0.0163], ["Se", 0.6808, 0.0157, 0.1491], ["O", 0.7593, 0.7015, 0.459], ["O", 0.6036, 0.408, 0.6462], ["La", 0.7083, 0.3094, 0.594], ["La", 0.5106, 0.8727, 0.756], ["La", 0.94, 0.4149, 0.345], ["O", 0.7006, 0.9475, 0.6975], ["O", 0.3502, 0.9105, 0.7113], ["La", 0.8805, 0.8961, 0.8557], ["La", 0.586, 0.7197, 0.2936], ["O", 0.6233, 0.4215, 0.4117], ["La", 0.6073, 0.1822, 0.8491], ["O", 0.0889, 0.3334, 0.7288], ["O", 0.9235, 0.0468, 0.7802], ["La", 0.1173, 0.7907, 0.7212], ["La", 0.1733, 0.1687, 0.7717], ["La", 0.2769, 0.4924, 0.4022], ["O", 0.2927, 0.642, 0.6251], ["O", 0.5138, 0.5086, 0.246], ["O", 0.3899, 0.622, 0.7476], ["O", 0.3627, 0.2291, 0.2695], ["La", 0.3595, 0.8844, 0.6148], ["O", 0.0964, 0.1125, 0.2721], ["O", 0.2399, 0.0476, 0.4277], ["La", 0.9486, 0.1925, 0.4973], ["La", 0.2404, 0.3634, 0.2723], ["La", 0.5276, 0.8021, 0.8964], ["La", 0.3178, 0.5915, 0.534], ["O", 0.7288, 0.4363, 0.512], ["Ti", 0.7613, 0.5934, 0.4058], ["O", 0.471, 0.6301, 0.4569], ["La", 0.0583, 0.4069, 0.6271], ["O", 0.9807, 0.1842, 0.5917], ["O", 0.5221, 0.5744, 0.8977], ["La", 0.5551, 0.009, 0.3403], ["O", 0.6156, 0.1159, 0.7627], ["O", 0.0973, 0.3073, 0.3423], ["O", 0.2058, 0.6285, 0.4507], ["O", 0.1742, 0.5774, 0.3179], ["O", 0.2735, 0.1719, 0.6923], ["O", 0.9448, 0.5343, 0.5891], ["O", 0.8858, 0.6694, 0.6818], ["O", 0.7956, 0.9486, 0.5261], ["La", 0.9164, 0.7253, 0.2903], ["La", 0.5508, 0.4892, 0.5034], ["La", 0.4166, 0.5351, 0.6568], ["La", 0.6469, 0.8598, 0.4573], ["O", 0.2771, 0.6302, 0.8784], ["O", 0.7465, 0.9138, 0.9126], ["O", 0.6186, 0.3935, 0.862], ["O", 0.0689, 0.7765, 0.5051], ["La", 0.1465, 0.1297, 0.6147], ["O", 0.16, 0.826, 0.2746], ["O", 0.7983, 0.6962, 0.8013], ["O", 0.8081, 0.4743, 0.2954], ["La", 0.4761, 0.1744, 0.7126], ["O", 0.9253, 0.9341, 0.639], ["O", 0.4927, 0.1698, 0.3508], ["La", 0.5754, 0.3866, 0.315], ["La", 0.2433, 0.0328, 0.3311], ["La", 0.8496, 0.1994, 0.7463], ["O", 0.2463, 0.3666, 0.6124], ["O", 0.1268, 0.0933, 0.5165], ["O", 0.3177, 0.3806, 0.8169], ["O", 0.8094, 0.8446, 0.2724], ["O", 0.3092, 0.8653, 0.361], ["O", 0.6792, 0.4261, 0.7524], ["La", 0.9915, 0.901, 0.4519], ["La", 0.9745, 0.5319, 0.4921], ["La", 0.952, 0.7453, 0.5907], ["O", 0.3041, 0.3452, 0.4629], ["O", 0.4589, 0.9286, 0.8439], ["O", 0.9012, 0.0346, 0.4253], ["La", 0.9041, 0.0384, 0.3333], ["O", 0.1532, 0.8749, 0.625], ["Ti", 0.2828, 0.181, 0.4783], ["O", 0.8697, 0.3269, 0.4296], ["O", 0.4007, 0.4842, 0.3338], ["O", 0.6303, 0.6283, 0.7067], ["O", 0.0698, 0.617, 0.7781], ["O", 0.5425, 0.9958, 0.4329], ["O", 0.1347, 0.0906, 0.875], ["La", 0.556, 0.5693, 0.7994], ["O", 0.4035, 0.8269, 0.5295], ["O", 0.712, 0.633, 0.343], ["O", 0.7473, 0.1811, 0.5298], ["O", 0.8421, 0.3216, 0.8231], ["O", 0.8331, 0.2604, 0.6566], ["Ti", 0.2602, 0.755, 0.3022], ["La", 0.194, 0.5044, 0.7933], ["O", 0.3778, 0.1508, 0.8016], ["La", 0.2969, 0.8566, 0.4582], ["O", 0.5282, 0.1013, 0.6284], ["O", 0.6645, 0.8878, 0.3596], ["La", 0.7672, 0.0239, 0.6083], ["O", 0.0014, 0.7624, 0.8849], ["O", 0.0817, 0.4222, 0.5289], ["La", 0.6388, 0.2315, 0.4571], ["O", 0.404, 0.1142, 0.9061], ["O", 0.9261, 0.6112, 0.3978], ["O", 0.013, 0.9036, 0.3565], ["O", 0.7902, 0.1782, 0.3039], ["O", 0.0954, 0.9265, 0.7786], ["O", 0.4326, 0.8128, 0.2799], ["O", 0.4406, 0.2231, 0.5097], ["O", 0.6216, 0.7938, 0.8146], ["Ti", 0.7119, 0.5285, 0.6952], ["La", 0.8333, 0.8557, 0.7222], ["La", 0.2561, 0.9467, 0.8545], ["La", 0.3985, 0.3052, 0.8877], ["O", 0.5117, 0.5918, 0.5718], ["La", 0.8612, 0.537, 0.8259], ["H", 0.3661, 0.2095, 0.2324], ["H", 0.7859, 0.1962, 0.2666], ["H", 0.0858, 0.0686, 0.2382], ["H", 0.5494, 0.5088, 0.2112], ["H", 0.2327, 0.5833, 0.9107], ["H", 0.6012, 0.5867, 0.9163], ["H", 0.0014, 0.743, 0.9224], ["H", 0.1174, 0.107, 0.9111]]}, "structure_after_r2scan": {"lattice_angstrom": [[11.424, 0.0, 0.0], [-5.712, 9.894, 0.0], [0.0, 0.0, 25.122]], "sites_fractional": [["W", 0.2569, 0.7217, 0.0809], ["Se", 0.9223, 0.3874, 0.0132], ["Se", 0.9239, 0.3892, 0.1471], ["W", 0.4227, 0.0572, 0.0802], ["Se", 0.0915, 0.7226, 0.014], ["Se", 0.0892, 0.7209, 0.1467], ["W", 0.2549, 0.2191, 0.0796], ["Se", 0.9222, 0.8887, 0.0129], ["Se", 0.9231, 0.8891, 0.147], ["W", 0.4226, 0.5559, 0.0816], ["Se", 0.0886, 0.2218, 0.0134], ["Se", 0.0889, 0.2219, 0.1452], ["W", 0.5908, 0.8911, 0.0809], ["Se", 0.2582, 0.5564, 0.0141], ["Se", 0.2557, 0.5549, 0.148], ["W", 0.5905, 0.3883, 0.0805], ["Se", 0.2545, 0.0527, 0.0133], ["Se", 0.2555, 0.0546, 0.1471], ["W", 0.7575, 0.724, 0.0804], ["Se", 0.4237, 0.3899, 0.0153], ["Se", 0.4202, 0.3853, 0.1461], ["W", 0.9208, 0.0538, 0.0798], ["Se", 0.5895, 0.7227, 0.0154], ["Se", 0.5904, 0.7244, 0.1473], ["W", 0.7565, 0.2223, 0.081], ["Se", 0.4223, 0.8903, 0.0145], ["Se", 0.423, 0.8908, 0.147], ["W", 0.9246, 0.5547, 0.0797], ["Se", 0.59, 0.2223, 0.0135], ["Se", 0.5894, 0.2223, 0.1475], ["W", 0.0886, 0.8884, 0.0807], ["Se", 0.7568, 0.556, 0.0136], ["Se", 0.7608, 0.5568, 0.1454], ["W", 0.0898, 0.3901, 0.0799], ["Se", 0.7557, 0.056, 0.0134], ["Se", 0.7569, 0.0559, 0.1477], ["O", 0.7341, 0.6795, 0.4608], ["O", 0.5785, 0.3869, 0.6518], ["La", 0.6912, 0.3012, 0.5967], ["La", 0.4862, 0.8666, 0.7592], ["La", 0.9102, 0.4022, 0.3479], ["O", 0.6604, 0.9217, 0.6953], ["O", 0.3262, 0.9009, 0.7118], ["La", 0.872, 0.8904, 0.8556], ["La", 0.5608, 0.7038, 0.2906], ["O", 0.5954, 0.3961, 0.411], ["La", 0.5833, 0.1967, 0.844], ["O", 0.0664, 0.329, 0.7315], ["O", 0.9013, 0.0369, 0.7788], ["La", 0.0978, 0.8109, 0.7238], ["La", 0.1503, 0.1637, 0.774], ["La", 0.2603, 0.4802, 0.4017], ["O", 0.2738, 0.6278, 0.6237], ["O", 0.5744, 0.5299, 0.2424], ["O", 0.3759, 0.6201, 0.7481], ["O", 0.3228, 0.2368, 0.2677], ["La", 0.3361, 0.8681, 0.6153], ["O", 0.055, 0.0921, 0.2663], ["O", 0.215, 0.0306, 0.4238], ["La", 0.929, 0.1756, 0.4973], ["La", 0.1837, 0.3468, 0.2731], ["La", 0.5217, 0.8089, 0.8981], ["La", 0.2986, 0.5825, 0.5331], ["O", 0.7041, 0.4213, 0.5134], ["Ti", 0.7322, 0.5712, 0.4071], ["O", 0.4484, 0.6113, 0.4556], ["La", 0.0401, 0.3875, 0.628], ["O", 0.9604, 0.168, 0.591], ["O", 0.486, 0.5702, 0.9034], ["La", 0.5229, 0.989, 0.3375], ["O", 0.593, 0.1104, 0.7611], ["O", 0.0683, 0.2878, 0.3462], ["O", 0.1817, 0.6108, 0.4466], ["O", 0.1368, 0.5509, 0.3097], ["O", 0.2243, 0.1127, 0.6972], ["O", 0.9222, 0.5163, 0.5894], ["O", 0.8618, 0.6527, 0.684], ["O", 0.7632, 0.9354, 0.5265], ["La", 0.8807, 0.7024, 0.2924], ["La", 0.524, 0.4678, 0.504], ["La", 0.3982, 0.528, 0.6585], ["La", 0.6229, 0.8442, 0.4562], ["O", 0.2804, 0.6274, 0.878], ["O", 0.7406, 0.8915, 0.9226], ["O", 0.5941, 0.4085, 0.8649], ["O", 0.0453, 0.7576, 0.504], ["La", 0.1196, 0.1041, 0.6149], ["O", 0.1286, 0.8065, 0.2712], ["O", 0.7852, 0.6941, 0.8009], ["O", 0.7744, 0.4531, 0.2968], ["La", 0.4494, 0.1577, 0.71], ["O", 0.9004, 0.9156, 0.6394], ["O", 0.4505, 0.1423, 0.337], ["La", 0.5405, 0.3706, 0.3145], ["La", 0.2111, 0.0154, 0.326], ["La", 0.8291, 0.1939, 0.7487], ["O", 0.2241, 0.3408, 0.6237], ["O", 0.1017, 0.0745, 0.5144], ["O", 0.2945, 0.3784, 0.8174], ["O", 0.7872, 0.8327, 0.2699], ["O", 0.2771, 0.8421, 0.358], ["O", 0.6627, 0.4117, 0.7578], ["La", 0.9663, 0.8786, 0.4505], ["La", 0.9531, 0.5141, 0.4932], ["La", 0.927, 0.7245, 0.592], ["O", 0.2807, 0.3256, 0.4586], ["O", 0.4437, 0.9326, 0.8485], ["O", 0.871, 0.0104, 0.4262], ["La", 0.8726, 0.02, 0.3346], ["O", 0.1309, 0.8611, 0.6238], ["Ti", 0.257, 0.1611, 0.4755], ["O", 0.8471, 0.3119, 0.4317], ["O", 0.3706, 0.4773, 0.3232], ["O", 0.6047, 0.6075, 0.7107], ["O", 0.0626, 0.633, 0.7798], ["O", 0.5163, 0.9819, 0.4298], ["O", 0.115, 0.094, 0.8805], ["La", 0.5366, 0.5661, 0.8038], ["O", 0.3786, 0.8136, 0.5277], ["O", 0.6816, 0.6204, 0.347], ["O", 0.7289, 0.1728, 0.5318], ["O", 0.8251, 0.3235, 0.824], ["O", 0.8142, 0.2458, 0.658], ["Ti", 0.2272, 0.7337, 0.299], ["La", 0.1771, 0.507, 0.7917], ["O", 0.3627, 0.1548, 0.8068], ["La", 0.2706, 0.8402, 0.4555], ["O", 0.5072, 0.0867, 0.6284], ["O", 0.6349, 0.8691, 0.3566], ["La", 0.7413, 0.0145, 0.6085], ["O", 0.9858, 0.7566, 0.8897], ["O", 0.0664, 0.4075, 0.5285], ["La", 0.617, 0.2126, 0.4612], ["O", 0.3958, 0.1245, 0.9131], ["O", 0.8998, 0.5969, 0.3957], ["O", 0.9838, 0.8863, 0.3551], ["O", 0.7634, 0.1655, 0.3064], ["O", 0.0823, 0.9276, 0.7935], ["O", 0.3982, 0.7924, 0.2751], ["O", 0.4126, 0.2019, 0.5085], ["O", 0.6125, 0.7983, 0.8185], ["Ti", 0.6902, 0.5107, 0.6999], ["La", 0.7978, 0.841, 0.7209], ["La", 0.2407, 0.9477, 0.861], ["La", 0.3704, 0.303, 0.8895], ["O", 0.4855, 0.5725, 0.5718], ["La", 0.8553, 0.5428, 0.8264], ["H", 0.3007, 0.1911, 0.2337], ["H", 0.7513, 0.1944, 0.2717], ["H", 0.9981, 0.0227, 0.2408], ["H", 0.6276, 0.5274, 0.2131], ["H", 0.2852, 0.5604, 0.9001], ["H", 0.5682, 0.5748, 0.9164], ["H", 0.9761, 0.7333, 0.927], ["H", 0.0863, 0.1202, 0.9123]]}, "definitions": "The barrier for holes is the channel's valence edge less the insulator's, and that for electrons is the insulator's conduction edge less the channel's. By our own rule, the glass's valence edge passes over one filled level for every 20 anions, which in oxides usually puts it 0.2 to 0.7 eV under the highest, and with nitrogen can put it further. Its conduction edge passes over up to as many empty levels that are spread over fewer than ten atoms.", "run_times": ["r²SCAN and HSE06 on the channel in our DFT code, 2 runs (3 to 12 atoms): 24 to 45 s each on 16 vCPUs (AMD EPYC, Intel Xeon).", "melt, quench and vibrations of the glass with PET-MAD, 6 runs (92 atoms): 1,781 to 1,910 s each on 4 vCPUs (AMD EPYC).", "r²SCAN relaxation of the glass in our DFT code, 6 runs (92 atoms): 167 to 620 s each on 16 vCPUs (AMD EPYC).", "levels of the glass in our DFT code, once with HSE06 and twice with dielectric-dependent PBE0, 6 runs (92 atoms): 241 to 458 s each on 16 vCPUs (AMD EPYC, Intel Xeon).", "melt and quench of the film with PET-MAD, 16 runs (119 atoms): 1,855 to 2,255 s each on 4 vCPUs (AMD EPYC).", "relaxation of the sheet on the film with PET-MAD and D3, 16 runs (155 atoms): 254 to 680 s each on 4 vCPUs (AMD EPYC).", "r²SCAN+rVV10 relaxation of the stack in our DFT code, 15 runs (155 atoms): 105 to 240 s each on 16 vCPUs (AMD EPYC, Intel Xeon).", "r²SCAN+rVV10 relaxation of the stack in our DFT code, with no result as it stopped with an error, 2 runs: 330 to 452 s each on 16 vCPUs (AMD EPYC)."]}